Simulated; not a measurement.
{"formula": "SrGaOsO6", "space_group": "P312", "property": "relaxed structure and formation energy", "method": {"name": "r²SCAN", "program": "dft", "known_error": "On oxides and halides in our tests, it missed measured formation enthalpies by 0.07 eV per atom and volumes by 1% on average. Its competing phases and elements may have used any of our builds. Put on one zero, their energies agreed within 0.13 meV per atom in nine of ten, but about one magnetic run in fifty ended in another state."}, "notes": ["A learned potential took the relaxation's first steps, and DFT finished it. No distortion of lower symmetry was looked for, except any that an order of spins or orbitals brings, so the crystal may be unstable against one.", "The values with spin–orbit coupling rest on a further run, with no atom moved and the spins started along c. All the others leave it out.", "The hull is built from a list of measured and predicted phases of these elements, in the same method. Most of those were relaxed by a learned potential and then loosely by DFT, which in a few left the potential's cell as it was.", "In our tests the cohesive energies of 22 transition metals missed by 0.4 eV per atom on average, and a compound carries its elements' errors in proportion.", "Our list of phases has no other structure of this formula, so none was compared.", "Its gap is called direct or indirect in the zone of the magnetic cell, which is twice as large as the crystal's primitive cell and folds its bands.", "Its two gaps alone don't show whether spin–orbit coupling has inverted the bands.", "The magnetic orders were compared without spin–orbit coupling, which is strong on Os, and can change which is lowest.", "r²SCAN can choose the wrong magnetic order, or give one to a crystal that really has none."], "caution": "Some of these results are doubtful; see the notes after them.", "values": {"formation_energy_eV_per_atom": -1.846, "energy_above_hull_meV_per_atom": 36, "cohesive_energy_eV_per_atom": 5.16, "band_gap_eV": 0.22, "gap_is_direct": false, "least_direct_gap_eV": 0.36, "density_g_per_cm3": 6.04, "volume_Å3_per_atom": 13.56, "magnetic_order": "antiferromagnetic", "kind_of_order_is_decided_in_this_method": true, "net_moment_μB_per_formula_unit": 0.0, "formation_energy_with_spin_orbit_eV_per_atom": -1.848, "band_gap_with_spin_orbit_eV": 0.14, "dimensions_of_bonding": 3, "is_polar": false, "nearest_neighbours_Å": {"Os–O": 1.88, "Ga–O": 1.97, "Sr–O": 2.55}, "neighbours": {"Sr": "6 O at 2.55 Å [SrO₆ octahedron, angles 86 to 96°]", "Ga": "6 O at 1.97 Å [GaO₆ octahedron, angles 76 to 100°]", "Os": "6 O at 1.88 Å [OsO₆ octahedron, angles 81 to 100°]", "O": "1 Os at 1.88 Å, 1 Ga at 1.97 Å (Os–O–Ga 102°) and 1 Sr at 2.55 Å"}, "shortest_distances_of_other_pairs_Å": {"Ga–Os": 2.98, "Sr–Ga": 3.98, "Sr–Os": 3.98}, "lowest_mixture_of_other_formulas": [{"formula": "Sr3Os2O9", "space_group": "R-3m", "share_of_atoms": 0.389, "formation_energy_eV_per_atom": -2.127, "structure_is_from": "our own calculations"}, {"formula": "Ga2O3", "space_group": "C2/m", "share_of_atoms": 0.278, "formation_energy_eV_per_atom": -2.087, "structure_is_from": "the Materials Project"}, {"formula": "SrOsO5", "space_group": "Pbcm", "share_of_atoms": 0.194, "formation_energy_eV_per_atom": -1.712, "structure_is_from": "our own calculations"}, {"formula": "OsO4", "space_group": "C2/c", "share_of_atoms": 0.139, "formation_energy_eV_per_atom": -1.023, "structure_is_from": "the Materials Project"}], "energy_above_that_mixture_meV_per_atom": 36}, "structure": {"cell": {"a": 5.162, "c": 5.289}, "sites": [["Sr", "1a", 0, 0, 0], ["Ga", "1d", "1/3", "2/3", 0.5], ["Os", "1f", "2/3", "1/3", 0.5], ["O", "6l", 0.3956, 0.0123, 0.7029]], "relaxed_in": "r²SCAN", "before_relaxation": {"source": "a calculated one from the Alexandria database", "space_group": "P312", "cell": {"a": 5.228, "c": 5.363}, "sites": [["Sr", "1a", 0, 0, 0], ["Ga", "1d", "1/3", "2/3", 0.5], ["Os", "1f", "2/3", "1/3", 0.5], ["O", "6l", 0.3897, 0.0137, 0.7012]]}}, "notes_on_the_results": {"notes": ["Through its 6 O, Sr shares corners with 6 Ga and 6 Os. Through its 6 O, Ga shares edges with 3 Os, and corners with 6 Sr. Through its 6 O, Os shares edges with 3 Ga, and corners with 6 Sr.", "The formation energy is relative to fcc Sr (ferromagnetic in r²SCAN, unlike the real metal; the moments lower that metal by about 8 meV per Sr atom), α-Ga, hcp Os and O₂ molecules.", "Without a U, the gap in r²SCAN of a compound with moments on an open d shell can be several times too narrow."]}, "run_times": {"relaxation_and_ground_state": ["The learned potential PET-MAD, first guess at the structure, which DFT may not use (9 atoms): 13 s on 4 vCPUs (AMD EPYC).", "r²SCAN single point, 6 runs: from 10 s (9 atoms, 6×6×6 k-mesh, light settings) to 28 s (9 atoms, 192 k-points, spin-polarised, light settings) on 4 vCPUs (Intel Xeon), summing to 95 s.", "r²SCAN single point, 6 runs (spin-polarised): from 10 s (18 atoms, 96 k-points, light settings) to 53 s (18 atoms, 500 k-points) on 16 vCPUs, summing to 2.3 min.", "r²SCAN relaxation, 2 runs (spin-polarised): 17 s (9 atoms, 448 k-points, 6 steps) and 44 s (18 atoms, 90 k-points, 7 steps) on 16 vCPUs (Intel Xeon).", "r²SCAN single point with band energies, 3 runs (18 atoms, spin-polarised): from 12 s (45 k-points, bands at 12 k-points) to 70 s (500 k-points, bands at 161 k-points) on 16 vCPUs (Intel Xeon), summing to 2.4 min.", "r²SCAN+SOC single point with band energies, 2 runs (18 atoms, 45 k-points): 31 s (with a search for the band edges over many further k-points) and 33 s (bands at 12 k-points) on 16 vCPUs (Intel Xeon).", "Together these used 1.9 vCPU-hours."]}}